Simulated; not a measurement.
{"material": "amorphous Al₄₀Zr₂₇Hf₂₂Te₁₁ oxide", "family": "optical oxide films and glasses", "design": {"base": "Al", "second": "Te", "second_percent": 11, "third": "Hf", "third_percent": 22, "fourth": "Zr", "fourth_percent": 27}, "nominal_atomic_percent": {"Al": 14.29, "Hf": 7.86, "O": 64.29, "Te": 3.93, "Zr": 9.64}, "method": "One cell of this glass, which learned potentials quenched from the melt and DFT then relaxed. One cell's values scatter about the glass's. Springs kept the hot anions from pairing. So fast a quench leaves more disorder than a real glass has, and the composition may really crystallise or unmix. VASP then calculated the cells in r²SCAN+rVV10 at one k-point, without spin. A cell counts as relaxed if no force is over 0.15 eV/Å. A learned potential proposes how the ions follow a strain or a field, and directions in which it slides are pinned. That can leave one cell's modulus a fifth too high. The moduli are Voigt's averages, an upper bound. Neighbours are counted within 1.32 times the cation's usual distance to its three nearest anions, and their means are over the cations. The mean bond length averages each kind of bond's median. The formation energy is from the elements' crystals and molecules, whose runs had their own cutoff and k-meshes, with no correction. The electrons' responses are plain r²SCAN's. The spectrum is of independent electrons on a finer mesh, with the empty bands raised by HSE06's shift. Tauc's line is fitted where α is 30,000 to 200,000 per cm, and no gap is given where it ends well below the cells' lowest transitions. The index is at 633 nm, from ε∞ in a finite field, with that spectrum's dispersion.", "check_against_measurements": {"summary": "Against measurements on dense films and bulk glasses of oxides and oxynitrides, this method's mean error, and its root-mean-square error in a change, were: density 1% low and 5% (45 cases); Young's modulus 18% low and 21% (29 cases); index 1% high and 3% (34 cases); dielectric constant κ 3% low and 37% (76 cases); Tauc gap 13% low and 23% (31 cases, and 1 with no value). Over amorphous materials of all sorts, they were 1% high and 2% for 50 bond lengths, and 1% high and 13% for 53 coordination numbers. No formation energy or thermal conductivity was compared.", "properties": {"density": {"bar": "met", "least_change_taken_as_resolved": "12%"}, "Young's modulus": {"bar": "missed, with an error in a change of 21% (23% among films), against a bar of 11% and 64% for predicting no change", "least_change_taken_as_resolved": "26%"}, "refractive index": {"bar": "missed, with an error in a change of 4.1% among films, against a bar of 3.5% and 19% for predicting no change", "least_change_taken_as_resolved": "7%"}, "dielectric constant κ": {"bar": "missed, with an error in a change of 37% (45% among films), against a bar of 15% and 90% for predicting no change", "least_change_taken_as_resolved": "57%"}, "Tauc gap": {"bar": "missed, with an error in a change of 23%, against a bar of 9% and 39% for predicting no change", "least_change_taken_as_resolved": "26%"}, "mean bond length": {"bar": "missed, with an error in a change of 2.7% among films, against a bar of 2% and 22% for predicting no change", "least_change_taken_as_resolved": "4%"}, "mean coordination number": {"bar": "missed, with an error in a change of 13% (15% among films), against a bar of 10% and 69% for predicting no change", "least_change_taken_as_resolved": "17%"}}}, "atoms_in_the_cell": {"Al": 14, "Hf": 8, "O": 65, "Te": 4, "Zr": 10}, "density_g_per_cm3": 5.717, "youngs_modulus_gpa": 127.065, "mean_coordination": 5.528, "mean_bond_length_angstrom": 2.014, "formation_energy_ev_per_atom": -3.196, "static_dielectric_constant": 16.709, "refractive_index": 2.001, "tauc_gap_ev": 4.932, "bulk_modulus_gpa": 111.225, "shear_modulus_gpa": 48.513, "electronic_dielectric_constant": 3.88, "hse06_gap_between_levels_at_gamma_ev": 4.903, "failures": [], "structure_from_the_learned_potential": {"cubic_cell_side_angstrom": 10.762, "positions_angstrom": {"Al": [[7.615, 4.774, 10.305], [2.794, 1.066, 3.505], [1.288, 0.023, 7.904], [7.453, 2.646, 0.924], [5.818, 8.79, 4.634], [10.282, 5.344, 8.823], [3.722, 9.363, 6.67], [10.372, 1.898, 6.7], [4.756, 3.597, 10.376], [7.712, 1.736, 8.598], [1.466, 7.51, 8.184], [5.818, 7.387, 7.167], [2.222, 6.667, 5.599], [9.589, 7.432, 10.471]], "Hf": [[7.142, 8.164, 1.467], [6.498, 9.448, 9.31], [7.695, 0.591, 3.352], [1.322, 2.374, 9.9], [0.192, 10.611, 4.224], [4.791, 0.484, 0.792], [7.92, 4.715, 3.118], [4.348, 6.579, 10.441]], "O": [[3.73, 2.055, 4.66], [6.789, 6.303, 2.568], [7.244, 2.757, 2.798], [0.144, 6.94, 9.321], [3.518, 2.205, 10.016], [8.814, 5.883, 9.824], [6.437, 10.058, 0.586], [0.711, 6.736, 4.685], [0.413, 1.568, 8.249], [8.349, 1.237, 1.445], [6.581, 1.778, 4.971], [7.393, 9.549, 4.924], [0.297, 3.336, 5.924], [5.766, 7.185, 5.415], [5.089, 8.928, 7.729], [4.358, 9.576, 5.054], [8.572, 3.877, 4.995], [3.823, 6.718, 1.635], [9.345, 1.048, 4.354], [3.327, 5.114, 5.918], [8.064, 0.188, 9.33], [4.902, 6.214, 8.116], [5.889, 7.811, 10.488], [8.638, 2.102, 7.096], [10.556, 9.033, 0.178], [0.942, 9.17, 8.409], [5.888, 5.054, 10.513], [3.285, 7.061, 4.159], [1.47, 3.011, 1.2], [1.476, 8.382, 2.083], [0.066, 0.285, 2.118], [5.682, 2.465, 0.712], [1.857, 0.239, 9.834], [9.042, 7.22, 1.482], [8.221, 8.63, 10.345], [5.496, 8.376, 2.939], [0.84, 5.955, 1.5], [8.651, 6.894, 5.477], [6.202, 1.541, 7.706], [1.914, 4.507, 3.712], [0.404, 0.322, 6.202], [9.72, 5.391, 3.496], [8.182, 4.26, 1.152], [3.389, 4.727, 10.665], [4.985, 0.093, 9.526], [2.865, 2.926, 7.239], [1.237, 1.866, 3.777], [0.613, 4.091, 9.359], [2.643, 7.97, 6.747], [8.274, 9.665, 2.248], [4.905, 3.635, 8.496], [7.414, 8.173, 7.564], [2.226, 10.229, 3.837], [3.495, 9.693, 1.065], [4.351, 4.349, 2.627], [3.607, 1.601, 2.098], [5.734, 0.565, 2.779], [2.745, 7.605, 9.634], [6.107, 4.425, 4.412], [7.7, 3.005, 9.823], [10.023, 8.886, 4.276], [1.08, 6.08, 7.052], [9.351, 4.985, 7.395], [3.012, 0.106, 7.29], [10.397, 1.65, 0.1]], "Te": [[10.661, 2.195, 2.006], [7.159, 3.202, 6.065], [8.757, 8.642, 6.046], [3.433, 4.772, 7.865]], "Zr": [[5.026, 6.057, 3.596], [10.667, 7.143, 2.806], [10.157, 5.321, 5.662], [4.279, 1.514, 8.198], [9.114, 10.445, 0.374], [2.169, 3.306, 5.193], [2.398, 4.87, 1.777], [1.77, 9.2, 10.631], [5.225, 2.59, 3.262], [3.26, 8.688, 2.913]]}}, "structure_relaxed_by_dft": {"cubic_cell_side_angstrom": 10.743, "positions_angstrom": {"Al": [[7.61, 4.755, 10.28], [2.799, 1.052, 3.508], [1.276, 0.037, 7.892], [7.444, 2.637, 0.935], [5.804, 8.783, 4.623], [10.264, 5.34, 8.795], [3.708, 9.348, 6.651], [10.339, 1.891, 6.67], [4.756, 3.594, 10.357], [7.702, 1.721, 8.573], [1.463, 7.498, 8.162], [5.809, 7.363, 7.159], [2.22, 6.646, 5.584], [9.576, 7.419, 10.45]], "Hf": [[7.126, 8.147, 1.473], [6.492, 9.424, 9.274], [7.684, 0.595, 3.379], [1.321, 2.378, 9.88], [0.211, 10.598, 4.217], [4.801, 0.473, 0.795], [7.91, 4.712, 3.111], [4.337, 6.574, 10.417]], "O": [[3.735, 2.041, 4.662], [6.768, 6.288, 2.556], [7.228, 2.757, 2.801], [0.147, 6.933, 9.302], [3.518, 2.212, 10.0], [8.809, 5.866, 9.808], [6.493, 10.076, 0.563], [0.71, 6.726, 4.67], [0.389, 1.576, 8.232], [8.349, 1.242, 1.471], [6.577, 1.773, 4.972], [7.377, 9.534, 4.933], [0.288, 3.328, 5.905], [5.754, 7.176, 5.406], [5.073, 8.91, 7.706], [4.348, 9.571, 5.039], [8.547, 3.871, 4.983], [3.801, 6.708, 1.639], [9.349, 1.062, 4.351], [3.346, 5.103, 5.923], [8.061, 0.166, 9.281], [4.88, 6.208, 8.126], [5.847, 7.833, 10.495], [8.61, 2.101, 7.069], [10.519, 9.033, 0.169], [0.942, 9.158, 8.388], [5.888, 5.05, 10.488], [3.28, 7.047, 4.155], [1.474, 2.984, 1.199], [1.46, 8.375, 2.062], [0.078, 0.295, 2.116], [5.676, 2.458, 0.71], [1.853, 0.259, 9.801], [9.028, 7.206, 1.477], [8.192, 8.592, 10.328], [5.493, 8.372, 2.928], [0.833, 5.939, 1.494], [8.638, 6.89, 5.465], [6.184, 1.524, 7.695], [1.936, 4.512, 3.722], [0.408, 0.32, 6.192], [9.71, 5.379, 3.484], [8.174, 4.25, 1.148], [3.39, 4.719, 10.651], [4.976, 0.08, 9.514], [2.834, 2.926, 7.24], [1.249, 1.855, 3.791], [0.623, 4.098, 9.336], [2.637, 7.951, 6.73], [8.25, 9.638, 2.272], [4.892, 3.634, 8.46], [7.403, 8.146, 7.563], [2.22, 10.196, 3.82], [3.502, 9.662, 1.044], [4.353, 4.335, 2.612], [3.606, 1.584, 2.098], [5.737, 0.561, 2.765], [2.732, 7.593, 9.615], [6.096, 4.413, 4.423], [7.686, 2.982, 9.81], [10.001, 8.88, 4.291], [1.061, 6.065, 7.032], [9.314, 4.966, 7.382], [2.996, 0.106, 7.27], [10.361, 1.663, 0.099]], "Te": [[10.626, 2.191, 1.984], [7.139, 3.211, 6.055], [8.752, 8.632, 6.037], [3.413, 4.76, 7.859]], "Zr": [[5.012, 6.036, 3.602], [10.645, 7.138, 2.799], [10.135, 5.31, 5.649], [4.268, 1.498, 8.189], [9.049, 10.416, 0.375], [2.165, 3.283, 5.19], [2.393, 4.856, 1.775], [1.755, 9.193, 10.6], [5.209, 2.58, 3.258], [3.258, 8.658, 2.882]]}}, "run_times": ["melt and quench on the learned potential PET-MAD-S 1.6 (with VASP's single points, to correct its pressure), 6 runs (98 to 101 atoms): 7,493 to 9,624 s each on 4 vCPUs (AMD EPYC).", "r²SCAN+rVV10 relaxation in VASP, 6 runs (98 to 101 atoms): 387 to 886 s each on 16 vCPUs (AMD EPYC).", "r²SCAN response to a field in VASP, 4 runs (98 to 101 atoms): 779 to 1,968 s each on 16 vCPUs (AMD EPYC, Intel Xeon).", "r²SCAN+rVV10 force constants in VASP, 4 runs (98 to 101 atoms): 548 to 739 s each on 16 vCPUs (AMD EPYC).", "r²SCAN+rVV10 elastic constants in VASP, 6 runs (98 to 101 atoms): 669 to 1,739 s each on 16 vCPUs (AMD EPYC).", "HSE06 levels in VASP, 4 runs (98 to 101 atoms): 142 to 216 s each on 16 vCPUs (AMD EPYC, Intel Xeon).", "r²SCAN optical spectrum in VASP, 4 runs (98 to 101 atoms): 504 to 908 s each on 16 vCPUs (AMD EPYC)."]}